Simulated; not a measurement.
{"formula": "HgCrIO6", "space_group": "P312", "property": "relaxed structure and formation energy", "method": {"name": "r²SCAN", "program": "our DFT code", "known_error": "On oxides and halides in our tests, it missed measured formation enthalpies by 0.07 eV per atom and volumes by 1% on average. Its competing phases and elements may have used any of our builds. Put on one zero, their energies agreed within 0.13 meV per atom in nine of ten, but about one magnetic run in fifty ended in another state."}, "notes": ["A learned potential took the relaxation's first steps, and DFT finished it. No distortion of lower symmetry was looked for, except any that an order of spins or orbitals brings, so the crystal may be unstable against one.", "The values with spin–orbit coupling rest on a further run, with no atom moved and the spins started along c. All the others leave it out. In our tests on six compounds, our DFT code and VASP differed by 0.01 eV per atom on average in the coupling's effect on the formation energy.", "The hull is built from a list of measured and predicted phases of these elements, in the same method. Most of those were relaxed by a learned potential and then loosely by DFT, which in a few left the potential's cell as it was.", "In our tests the cohesive energies of 22 transition metals missed by 0.4 eV per atom on average, and a compound carries its elements' errors in proportion.", "Our list of phases has no other structure of this formula, so none was compared.", "Its gap is called direct or indirect in the zone of the magnetic cell, which is twice as large as the crystal's primitive cell and folds its bands.", "r²SCAN can choose the wrong magnetic order, or give one to a crystal that really has none."], "caution": "Some of these results are doubtful; see the notes after them.", "structure": {"cell": {"a": 5.136, "c": 4.945}, "sites": [["Hg", "1a", 0, 0, 0], ["Cr", "1d", "1/3", "2/3", 0.5], ["I", "1f", "2/3", "1/3", 0.5], ["O", "6l", 0.3771, 0.0106, 0.7132]], "relaxed_in": "r²SCAN", "before_relaxation": {"source": "a calculated one from the Alexandria database", "space_group": "P312", "cell": {"a": 5.223, "c": 5.019}, "sites": [["Hg", "1a", 0, 0, 0], ["Cr", "1d", "1/3", "2/3", 0.5], ["I", "1f", "2/3", "1/3", 0.5], ["O", "6l", 0.3787, 0.0135, 0.7133]]}}, "values": {"formation_energy_eV_per_atom": -0.93, "energy_above_hull_meV_per_atom": 46, "cohesive_energy_eV_per_atom": 3.4, "band_gap_eV": 0.49, "gap_is_direct": false, "least_direct_gap_eV": 0.59, "density_g_per_cm3": 6.99, "volume_Å3_per_atom": 12.55, "magnetic_order": "antiferromagnetic", "kind_of_order_is_decided_in_this_method": true, "net_moment_μB_per_formula_unit": 0.0, "formation_energy_with_spin_orbit_eV_per_atom": -0.914, "band_gap_with_spin_orbit_eV": 0.49, "dimensions_of_bonding": 3, "is_polar": false, "nearest_neighbours_Å": {"I–O": 1.9, "Cr–O": 1.97, "Hg–O": 2.38}, "neighbours": {"Hg": "6 O at 2.38 Å [HgO₆ octahedron]", "Cr": "6 O at 1.97 Å [CrO₆ octahedron, angles 78 to 95°]", "I": "6 O at 1.90 Å [IO₆ octahedron, angles 82 to 95°]", "O": "1 I at 1.90 Å, 1 Cr at 1.97 Å (I–O–Cr 100°) and 1 Hg at 2.38 Å"}, "shortest_distances_of_other_pairs_Å": {"Hg–Cr": 3.86}, "lowest_mixture_of_other_formulas": [{"formula": "Hg(IO3)2", "space_group": "P2_1", "share_of_atoms": 0.467, "formation_energy_eV_per_atom": -0.34, "structure_is_from": "the Materials Project"}, {"formula": "HgCrO4", "space_group": "P2_1/c", "share_of_atoms": 0.333, "formation_energy_eV_per_atom": -1.325, "structure_is_from": "the Materials Project"}, {"formula": "Cr5O12", "space_group": "Pbcn", "share_of_atoms": 0.189, "formation_energy_eV_per_atom": -1.969, "structure_is_from": "the Materials Project"}, {"formula": "HgI2", "space_group": "Cmc2_1", "share_of_atoms": 0.011, "formation_energy_eV_per_atom": -0.364, "structure_is_from": "the Materials Project"}], "energy_above_that_mixture_meV_per_atom": 46}, "notes_on_the_results": {"notes": ["Through its 6 O, Hg shares corners with 6 Cr and 6 I. Through its 6 O, Cr shares edges with 3 I, and corners with 6 Hg. Through its 6 O, I shares edges with 3 Cr, and corners with 6 Hg.", "The formation energy is relative to solid Hg, antiferromagnetic bcc Cr, solid I₂ and O₂ molecules.", "A non-collinear magnetic order, of which none was calculated, is likely to be lower.", "Spin–orbit coupling changes the gap by at most a third, and on average narrows the direct gaps by under a third of the least one, so the bands are taken not to be inverted by it.", "Without a U, the gap in r²SCAN of a compound with moments on an open d shell can be several times too narrow."]}, "run_times": {"relaxation_and_ground_state": ["The learned potential PET-OMat, first guess at the structure, which DFT may not use (9 atoms): 12 s on 4 vCPUs (AMD EPYC).", "Our DFT code, r²SCAN single point, 7 runs: from 11 s (9 atoms, 96 k-points, spin-polarised) to 26 s (9 atoms, 8×8×8 k-mesh, spin-polarised) on 4 vCPUs (Intel Xeon), summing to 1.8 min.", "Our DFT code, r²SCAN single point, 4 runs (spin-polarised): from 15 s (18 atoms, 96 k-points, light settings) to 29 s (36 atoms, 48 k-points, light settings) on 16 vCPUs, summing to 91 s.", "Our DFT code, r²SCAN relaxation, 2 runs (spin-polarised): 8 s (9 atoms, 6×6×6 k-mesh, 6 steps) and 11 s (18 atoms, 96 k-points, 4 steps) on 16 vCPUs (AMD EPYC).", "Our DFT code, r²SCAN single point with band energies, 4 runs (18 atoms, spin-polarised): from 8 s (72 k-points, bands at 12 k-points) to 61 s (256 k-points, bands at 184 k-points) on 16 vCPUs, summing to 2.2 min.", "Our DFT code, r²SCAN+SOC single point with band energies, 2 runs (18 atoms, 72 k-points): 32 s (bands at 12 k-points) and 48 s (with a search for the band edges over many further k-points) on 16 vCPUs (Intel Xeon).", "Together these used 95 vCPU-minutes."]}}